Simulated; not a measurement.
{"formula": "CsRbPo4", "space_group": "P4/mmm", "property": "band gap", "method": {"name": "HSE06, without phonons or spin–orbit coupling", "program": "dft", "known_error": "In our tests HSE06 closed several narrow gaps, of up to 0.3 eV, and an optical one of 0.75 eV. A zero can also be false where the real crystal has a lower symmetry."}, "notes": ["The calculation keeps the crystal's symmetry, so it could miss a gap that needs orbitals or charges to order, or atoms to pair.", "The remaining notes are on the crystal's structure and ground state.", "Nearly all the compounds of Po from which the hull is built are copies of like elements' compounds, so a missing competing phase is likelier than usual."], "values": {"band_gap_eV": 0.0, "band_gap_with_spin_orbit_eV": null}, "structure": {"cell": {"a": 4.69, "c": 12.396}, "sites": [["Cs", "1a", 0, 0, 0], ["Rb", "1d", 0.5, 0.5, 0.5], ["Po", "4i", 0, 0.5, 0.2578]], "relaxed_in": "r²SCAN+rVV10", "starting_structure": "a guess, made by putting other elements into another crystal's structure, with its cell estimated from like compounds, by learned potentials and a fit to DFT's volumes"}, "ground_state": {"method": "r²SCAN+rVV10", "program": "dft", "energy_above_hull_meV_per_atom": 45, "band_gap_eV": 0.0, "band_gap_with_spin_orbit_eV": 0.0, "magnetic_order": "none"}, "notes_on_the_results": {"notes": ["HSE06 with spin–orbit coupling wasn't run, since so plain a metal would have no gap with it either.", "The remaining notes are on the crystal's structure and ground state.", "Spin–orbit coupling takes the ground state's density of states at the Fermi level from 0.31 to 0.38 per eV per atom."]}, "run_times": {"this_property": ["HSE06 single point with band energies (6 atoms, 64 k-points, bands at 8 k-points): 17 s on 16 vCPUs (AMD EPYC)."]}}